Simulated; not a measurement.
{"title": "A matched pair for the selective deposition of Ru: Ru(EtCp)₂, with hexyne as the inhibitor, on Co(0001) and on SiOCH", "precursor": "Ru(EtCp)₂ [bis(ethylcyclopentadienyl)ruthenium]", "inhibitor": "hexyne [3-hexyne]", "co-reactant": "H₂ [hydrogen]", "series": ["Selective deposition: Ru(EtCp)₂ [bis(ethylcyclopentadienyl)ruthenium], after hexyne [3-hexyne], on two surfaces. The first is each member in turn, and the second is methylated amorphous SiO₂ (a model of SiOCH), with 2.8 Si–CH₃ and 1.4 OH per nm²", "Selective deposition: Ru(EtCp)₂ [bis(ethylcyclopentadienyl)ruthenium], after each inhibitor, on two surfaces. The first is bare Co(0001), and the second is methylated amorphous SiO₂ (a model of SiOCH), with 2.8 Si–CH₃ and 1.4 OH per nm²"], "method": "Plane-wave PAW DFT, on periodic slabs. Learned potentials quenched any glass and proposed the poses and paths, and r²SCAN+rVV10 refined the lowest, so it gives the structures, bond lengths and charges. The other functionals' energies are single points on those structures, with hybrids only where the slab has a gap. A lower pose or path may exist, and only a few sorts of first reaction were searched. On a layer those were up to three sorts at what is left of the surface, and one attack on the inhibitor.", "known_errors": "Such calculations failed our test of whether they predict a measured selectivity. A kinetic rule, which we fixed beforehand, turned their energies into a call of growth on one surface, on the other, or with no selectivity. It was right for 22 of 50 published cases (44%), where always saying “no selectivity” is right for 25. Of the 25 selective cases it got 6 and had 3 backwards, and it called 9 of the other 25 selective. Where all the functionals agreed it was right for 19 of 38. On 24 further cases it got 11, as does that same guess. This tests the slabs, the energies and that rule together, and says nothing of any one energy's accuracy. The simpler comparisons of rates that are given here weren't tested themselves, and neither they nor the methods' agreement should be read as a forecast of whether or where a film grows. Each surface is one small, ideal patch, which is taken to stay as it is. A rate is that of the most reactive site that was found, however scarce, so a face with few such sites can seem as reactive as one with many. Steps, grain boundaries, dirt, later reactions, the precursor's decomposition in the gas and the growth of nuclei are left out, so a ratio of first steps' rates isn't a film's selectivity. This method's transition states missed our check against measurements: r²SCAN+rVV10 put 18 of 19, mostly of small molecules on silicon and metals, lower against the gas than experiments do, and was off by 0.38 eV on average (76% of their mean size, or 3.7 decades in a rate at 250 °C), and rev-vdW-DF2 by 0.30 eV (59%). A second check judged r²SCAN+rVV10's mean errors by pass marks that we fixed beforehand. Its measurements are mostly of small molecules, and its desorptions mostly of weakly bound ones, near 200 K. The 55 free-energy barriers to desorption from metals were 22% off, mostly too high, which passes, but is no better than guessing one value for all (rev-vdW-DF2 was 30% off, mostly too low, and misses). Without Au and Ag r²SCAN+rVV10's error is 32%, which would miss. The 31 on bare oxides and graphite were 18% off, which passes (rev-vdW-DF2 was 29% off, and misses). The 20 prefactors of desorption were 1.5 decades off, mostly too high, which only just passes, but is no better than guessing one value for all. The 16 free-energy barriers to a first reaction on metals were 26% off, mostly too low, which misses (rev-vdW-DF2 was 26% off, mostly too low, and misses). The 14 free-energy barriers to a layer's decomposition on metals were 51% off, mostly too high, which misses, and is no better than guessing one value for all (rev-vdW-DF2 was 50% off, and misses). The worst was four times too high, in a perfect layer that left its fragments no free site, and 3 more layers gave no value. The 10 chances that a precursor reacts at a collision were 4.2 decades off, too high in 8, which misses, and is no better than guessing one value for all (rev-vdW-DF2 was 4.0 decades off, too high in 8, and misses). About half of those references are our estimates from the dose that saturates a face, whereas the calculation is for its best site. The 12 chances that H₂ or CH₄ reacts at a collision with a metal were 1.6 decades off, too high in 12, which passes (rev-vdW-DF2 was 1.0 decades off, too high in 10, and passes). The 43 full layers' densities were 27% off, which misses. On metals the outcome was right for 42 of 43 molecules that react on heating, and 18 of 27 that leave whole, which misses. Another 5 of its slowest cases hadn't ended. No rate was checked for a precursor of Mo, Ru or Hf, on a native oxide, or for any precursor on a layer. The SiOCH slab may not be in its lowest form. ", "definitions": "Energies are electronic ones, in eV, with no zero-point term. A binding energy, a top and a reaction energy count from the surface and the molecule apart, and are negative where they lie lower. A reaction's top is its highest saddle, or what stands in for one, and its products may lie higher still. Its barrier is that top above the whole molecule's bound state, as it's given. No barrier was searched between that state and the gas or a path's start, so the desorption barrier is taken as the binding's size. A reaction's values are those of the site where its path was followed, and its product may lie lower at another. A table of the fastest reaction's rates takes each method's own fastest at each temperature. But on a layer each reaction's way in from the gas was followed too, and gives the top where it's the harder step. A layer's loss counts from the intact layer, with any co-reactant apart. It's that of one of the better-held molecules, so a weaker one may go sooner, and the last ones later. A method that has no value for it is given r²SCAN+rVV10's in the fates. Those and the uptakes are a freshly dosed layer's, before any co-reactant. A star marks what is bound to the surface, and ·H a molecule or ligand that has taken up a hydrogen.", "rates": {"about": "Rates are by transition-state theory, from each named method's energies on r²SCAN+rVV10's structures, with a value for each temperature. The spread is the range of the methods' logarithms. rev-vdW-DF2 and optB88-vdW are close kin, so their agreement shows little. Gases are ideal, with their translation, rigid rotation, symmetry number and spin. Calculated vibrations are r²SCAN+rVV10's harmonic ones, of the whole molecule and of the surface's light atoms that it engages. A small imaginary one counts as real, and any under 50 cm⁻¹ is raised to that. Estimated vibrations come from a rule of ours, which turns a gas's rigid motions into soft vibrations and is fitted to calculated ones, so their prefactors are only typical ones. On 919 calculated states, most of them outside that fit, it misses the free energy's thermal part by 12% on average (about 13-fold in a rate at 280 °C), and by far more with bulky ligands, so it's shifted to match a like calculated state where there is one. For a bulky precursor that is bonded or reacting on an insulator's layer, that shift instead comes from fits of ours to how tightly its structure is held, made on about 4,000 calculated states. With each face left out in turn, they miss those states' thermal part by 5% on average (about threefold in a rate at 250 °C). They're less sure in the most crowded states, and at a top that is no saddle. On a conductor's layer the same fits are used, and are less sure, since they were made on insulators. They're corrected there by half of their mean miss on the clean face, for that precursor or else for others. Every site is taken to cover 0.2 nm², to match the calculated one, to ignore its neighbours and to trap each molecule that strikes it while it's empty. Desorption follows from that by detailed balance. “At once” marks a constant over kT/h, about 10¹³ s⁻¹, where this theory fails and no spread is given. A reaction's rate is how fast an unreacted site is converted for good, if that were its only reaction. A product can fall back until its by-product leaves, or until a further step uses it up, which is assumed to take a second. Only the time that a site spends unreacted is counted, so a rate can exceed that step's. A layer's group that leaves as a molecule counts as lost only once it's in the gas. An H atom that splits off an arriving molecule on a metal is assumed not to return. The rate includes the wait for a molecule, so it can't exceed the collisions, and methods that all reach that limit may still differ on the barrier. Tunnelling, other conformers and a weakly bound molecule's free gliding are left out, so the spread isn't the whole error. These are single steps on an ideal face, and not rates of growth.", "celsius": [150, 250, 350], "pressures_Pa": {"precursor": 10, "inhibitor": 100, "co-reactant": 100}}, "surfaces": {"Co(0001)": {"is": "bare Co(0001)", "work_function_eV": {"r²SCAN+rVV10": 5.11}}, "SiOCH": {"is": "methylated amorphous SiO₂ (a model of SiOCH), with 2.8 Si–CH₃ and 1.4 OH per nm²", "note": "This is one patch of 1.5 nm² of one glass, whose sites differ from each other and from other patches'. It has strained small rings, and hollows about 5 Å deep. Its methyls are all on top, where a real low-k film also has them inside, and often pores.", "slab's_band_edges_from_the_vacuum_eV": {"r²SCAN+rVV10": {"highest_filled": -7.73, "lowest_empty": -1.43}, "HSE06-D3(BJ)": {"highest_filled": -8.57, "lowest_empty": -1.24}}}}, "precursor_on_the_clean_surfaces": {"Co(0001)": {"cell": "0.84 nm², 64 atoms before the gas, 3×3 k-points and 510 eV", "doubts": ["Some of these results are doubtful; see the notes after them."], "whole_molecule": {"shortest_distances_Å": {"its C to the face's Co": 2.28}, "its_most_stretched_bond": "C–H, by 4%", "bader_charge_of_the_bound_molecule_e": -0.12, "binding_energy_eV": {"r²SCAN+rVV10": -1.3, "rev-vdW-DF2": -1.02, "optB88-vdW": -1.13, "spread": "0.28 eV (22%)"}, "vibrations": "calculated", "desorption": {"log10_prefactor_per_second_at_250_C": 17.5, "log10_rate_constant_per_second": {"r²SCAN+rVV10": [2.3, 5.3, 7.2], "rev-vdW-DF2": [5.6, 7.9, 9.5], "optB88-vdW": [4.3, 6.9, 8.6], "spread": [3.3, 2.6, 2.3]}}}, "fastest_reaction_by_r²SCAN+rVV10_at_250_C": {"equation": "Ru(EtCp)₂ → Ru(EtCp)* + EtCp*", "doubts": ["Some of these results are doubtful; see the notes after them."], "sort": "scission of its Ru–EtCp bond", "lengths_at_its_top_Å": {"Ru–C, parting": 2.29}, "barrier_eV": {"rev-vdW-DF2": 0.64, "optB88-vdW": 0.68}, "vibrations": "calculated", "log10_prefactor_per_second_at_250_C": 12.4, "notes_on_the_results": {"doubts": ["One of its bonds parts where no saddle was located, so its saddle is that of another stage.", "On its path the molecule comes near its periodic image, so the values include that contact.", "Its reaction energy is that of a lower form of the product, to which no way was calculated."]}}, "other_reactions": [{"equation": "Ru(EtCp)₂ → C₁₄H₁₇Ru* + H*, by C–H scission", "doubts": ["Some of these results are doubtful; see the notes after them."], "notes_on_the_results": {"doubts": ["Its saddle is very loose, or another motion's.", "On its path the molecule comes near its periodic image, so the values include that contact."]}}], "notes_on_the_results": {"doubts": ["The bound molecule comes within 2.6 Å of its periodic image, so its energy includes that contact.", "The lowest pose, at -1.28 eV in r²SCAN+rVV10, has one of the molecule's own bonds open. It isn't taken as the bound molecule, as a reaction's path opens such a bond on its way. That can be easy, and a molecule that settles in that pose is held more firmly, and may face higher barriers, than is given."]}}, "SiOCH": {"cell": "1.45 nm², 109 atoms before the gas, 1×1 k-points and 540 eV", "whole_molecule": {"shortest_distances_Å": {"its C to the face's H": 2.1}, "bader_charge_of_the_bound_molecule_e": 0.03, "binding_energy_eV": {"r²SCAN+rVV10": -0.84, "rev-vdW-DF2": -0.77, "optB88-vdW": -1.1, "HSE06-D3(BJ)": -0.97, "ωB97M-V": -0.9, "spread": "0.33 eV (39%)"}, "vibrations": "calculated", "desorption": {"log10_prefactor_per_second_at_250_C": 17.3, "log10_rate_constant_per_second": {"r²SCAN+rVV10": [8.6, 10.3, 11.4], "rev-vdW-DF2": [9.3, 10.9, 11.9], "optB88-vdW": [5.5, 7.8, 9.3], "HSE06-D3(BJ)": [7.0, 9.0, 10.3], "ωB97M-V": [7.8, 9.6, 10.8], "spread": [3.8, 3.1, 2.6]}}}, "fastest_reaction_by_r²SCAN+rVV10_at_250_C": {"equation": "O–H* + Ru(EtCp)₂ → O–Ru(EtCp)* + EtCpH", "doubts": ["Some of these results are doubtful; see the notes after them."], "sort": "exchange of its EtCp with the face's O–H", "lengths_at_its_top_Å": {"O–H, parting": 1.24, "H–C, forming": 1.35, "Ru–O, forming": 2.17}, "barrier_eV": {"r²SCAN+rVV10": 2.02, "rev-vdW-DF2": 1.98, "optB88-vdW": 1.91, "HSE06-D3(BJ)": 2.21, "ωB97M-V": 2.35, "spread": "0.44 eV (22%)"}, "reaction_energy_with_the_by_product_in_the_gas_eV": {"r²SCAN+rVV10": 1.98, "rev-vdW-DF2": 1.89, "optB88-vdW": 1.57, "HSE06-D3(BJ)": 1.96, "ωB97M-V": 2.02, "spread": "0.45 eV (23%)"}, "desorption_barrier_of_the_by_product_eV": {"r²SCAN+rVV10": 1.73, "rev-vdW-DF2": 1.62, "optB88-vdW": 1.71, "HSE06-D3(BJ)": 1.57, "ωB97M-V": 1.57, "spread": "0.16 eV (9%)"}, "vibrations": "calculated", "log10_prefactor_per_second_at_250_C": 12.2, "notes_on_the_results": {"doubts": ["A stretch of its way has no located saddle, and a higher one may lie there."]}}}}, "inhibitor_on_the_clean_surfaces": {"Co(0001)": {"cell": "0.84 nm², 64 atoms before the gas, 3×3 k-points and 510 eV", "whole_molecule": {"shortest_distances_Å": {"its C to the face's Co": 2.03}, "its_most_stretched_bond": "C–C, by 15%", "bader_charge_of_the_bound_molecule_e": -0.76, "binding_energy_eV": {"r²SCAN+rVV10": -3.16, "rev-vdW-DF2": -2.91, "optB88-vdW": -2.82, "spread": "0.34 eV (11%)"}, "vibrations": "calculated", "desorption": {"log10_prefactor_per_second_at_250_C": 18.8, "log10_rate_constant_per_second": {"r²SCAN+rVV10": [-18.4, -11.2, -6.4], "rev-vdW-DF2": [-15.4, -8.9, -4.4], "optB88-vdW": [-14.3, -8.0, -3.7], "spread": [4.1, 3.2, 2.7]}}}, "fastest_reaction_by_r²SCAN+rVV10_at_250_C": {"equation": "hexyne → C₆H₉* + H*, by C–H scission", "doubts": ["Some of these results are doubtful; see the notes after them."], "sort": "scission of one of its C–H bonds", "lengths_at_its_top_Å": {"C–H, parting": 1.59}, "bader_charge_of_the_gas's_atoms_at_its_end_e": -1.15, "barrier_eV": {"r²SCAN+rVV10": 0.64, "rev-vdW-DF2": 0.52, "optB88-vdW": 0.62, "spread": "0.12 eV (19%)"}, "top_eV": {"r²SCAN+rVV10": -2.52, "rev-vdW-DF2": -2.39, "optB88-vdW": -2.2, "spread": "0.32 eV (13%)"}, "reaction_energy_eV": {"r²SCAN+rVV10": -2.97, "rev-vdW-DF2": -2.77, "optB88-vdW": -2.61, "spread": "0.36 eV (12%)"}, "vibrations": "calculated", "log10_prefactor_per_second_at_250_C": 13.4, "notes_on_the_results": {"doubts": ["By r²SCAN+rVV10 at 250 °C its H could return within a second, so its rate holds only if that H is carried off.", "Its reaction energy is that of a lower form of the product, to which no way was calculated."]}}, "log10_rate_of_the_fastest_reaction_per_site_per_second": {"r²SCAN+rVV10": [5.4, 5.4, 5.4], "rev-vdW-DF2": [5.5, 5.4, 5.4], "optB88-vdW": [5.4, 5.4, 5.4], "spread": [0.1, 0.0, 0.0]}}}, "inhibitor_layers": {"Co(0001)": {"form": "a layer of C₆H₉ from hexyne, held by C–Co bonds (hexyne → C₆H₉* + ½ H₂)", "molecules_in_the_cell": 5, "molecules_per_nm2": 3.4, "height_Å": 5.0, "bonds_to_the_face": {"C–Co": {"for_each_molecule": 7.0, "mean_Å": 2.06}}, "share_of_the_face_hidden_from_above": 0.96, "widest_opening_from_above_Å": 1.3, "widest_opening_with_one_missing_Å": 3.6, "energy_of_adding_the_first_eV": {"r²SCAN+rVV10": -2.38, "rev-vdW-DF2": -2.32, "optB88-vdW": -2.21, "spread": "0.17 eV (7%)"}}, "SiOCH": {"no_layer": "No layer was built, since by r²SCAN+rVV10 the whole molecule leaves within a second even at 100 °C, and no reaction that was found would leave a lasting product within an hour at 1 kPa and up to 400 °C."}}, "precursor_on_a_full_layer": {"Co(0001)": {"cell": "1.47 nm², with 187 atoms in the slab and its layer, 2×2 k-points and a cutoff of 510 eV", "not_searched": ["No attack on the inhibitor was searched, since none of the usual sorts suits it and this precursor."], "whole_molecule": {"shortest_distances_Å": {"its H to an inhibitor's H": 2.15}, "height_of_its_Ru_above_the_undisturbed_layer's_highest_heavy_atom_Å": 2.4, "bader_charge_of_the_bound_molecule_e": 0.01, "binding_energy_eV": {"r²SCAN+rVV10": -0.75, "rev-vdW-DF2": -0.63, "optB88-vdW": -0.9, "spread": "0.27 eV (36%)"}, "vibrations": "estimated", "desorption": {"log10_prefactor_per_second_at_250_C": 18.2, "log10_rate_constant_per_second": {"r²SCAN+rVV10": [10.7, 12.2, "at once"], "rev-vdW-DF2": [12.1, "at once", "at once"], "optB88-vdW": [8.8, 10.6, 11.8], "spread": [3.3, null, null]}}}, "fastest_reaction_by_r²SCAN+rVV10_at_250_C": {"equation": "Ru(EtCp)₂ → C₁₄H₁₇Ru* + H*, by C–H scission", "doubts": ["Its way in between the inhibitors wasn't followed all the way from the gas, and may have a higher point.", "Some of these results are doubtful; see the notes after them."], "sort": "scission of one of its C–H bonds", "lengths_at_its_top_Å": {"C–H, parting": 1.73}, "barrier_eV": {"r²SCAN+rVV10": 2.18, "rev-vdW-DF2": 2.09, "optB88-vdW": 2.16, "spread": "0.09 eV (4%)"}, "reaction_energy_eV": {"r²SCAN+rVV10": 1.21, "rev-vdW-DF2": 1.27, "optB88-vdW": 1.02, "spread": "0.25 eV (21%)"}, "vibrations": "estimated", "log10_prefactor_per_second_at_250_C": 12.7, "notes_on_the_results": {"doubts": ["By r²SCAN+rVV10 at 250 °C its H could return within a second, so its rate holds only if that H is carried off.", "Its saddle wasn't followed down to the reactants and the products."]}}, "log10_rate_of_the_fastest_reaction_per_site_per_second": {"r²SCAN+rVV10": [-17.6, -14.6, -12.5], "rev-vdW-DF2": [-17.9, -14.8, -12.7], "optB88-vdW": [-15.5, -12.9, -11.1], "spread": [2.4, 1.9, 1.6]}}}, "precursor_on_a_layer_with_one_molecule_missing": {"Co(0001)": {"cell": "1.47 nm², with 172 atoms in the slab and its layer, 2×2 k-points and a cutoff of 510 eV", "not_searched": ["No attack on the inhibitor was searched, since none of the usual sorts suits it and this precursor."], "whole_molecule": {"shortest_distances_Å": {"its H to an inhibitor's H": 2.0}, "height_of_its_Ru_above_the_undisturbed_layer's_highest_heavy_atom_Å": 2.3, "bader_charge_of_the_bound_molecule_e": -0.01, "binding_energy_eV": {"r²SCAN+rVV10": -0.82, "rev-vdW-DF2": -0.72, "optB88-vdW": -1.0, "spread": "0.28 eV (34%)"}, "vibrations": "estimated", "desorption": {"log10_prefactor_per_second_at_250_C": 18.2, "log10_rate_constant_per_second": {"r²SCAN+rVV10": [9.8, 11.4, 12.5], "rev-vdW-DF2": [11.0, 12.4, "at once"], "optB88-vdW": [7.7, 9.7, 11.1], "spread": [3.3, 2.7, null]}}}, "fastest_reaction_by_r²SCAN+rVV10_at_250_C": {"equation": "Ru(EtCp)₂ → C₁₄H₁₇Ru* + H*, by C–H scission", "doubts": ["Some of these results are doubtful; see the notes after them."], "sort": "scission of one of its C–H bonds", "lengths_at_its_top_Å": {"C–H, parting": 1.62}, "barrier_eV": {"r²SCAN+rVV10": 1.02, "rev-vdW-DF2": 0.98, "optB88-vdW": 1.03, "spread": "0.05 eV (5%)"}, "reaction_energy_eV": {"r²SCAN+rVV10": -0.47, "rev-vdW-DF2": -0.17, "optB88-vdW": -0.36, "spread": "0.30 eV (64%)"}, "vibrations": "estimated", "log10_prefactor_per_second_at_250_C": 12.5, "notes_on_the_results": {"doubts": ["By r²SCAN+rVV10 at 250 °C its H could return within a second, so its rate holds only if that H is carried off."]}}, "log10_rate_of_the_fastest_reaction_per_site_per_second": {"r²SCAN+rVV10": [-3.2, -3.0, -2.8], "rev-vdW-DF2": [-3.9, -3.5, -3.2], "optB88-vdW": [-1.1, -1.3, -1.4], "spread": [2.8, 2.2, 1.8]}}}, "comparison": {"about": "These are calculated steps on ideal slabs, and no forecast of whether or where a film grows, even where the methods agree. A rule that we built on such steps called 22 of 50 published cases of selective deposition rightly (44%), where always saying “no selectivity” gets 25. What follows comes from the same states as the rates above. The precursor's uptake is how often an empty site gains it for at least a second. Where the bound molecule stays that long, every collision is assumed to count, less any that a calculated saddle before that state turns back. Otherwise it's the collisions times the chance of its likeliest reaction that leaves its central atom there. It has a range where a product can fall back or carry that atom off, or where the whole molecule, if it ignored its neighbours, would fill most sites but leaves within a second, as the further step that uses that state up takes a second or no time. Where r²SCAN+rVV10 has a by-product leave within that second, its calculated exit is the further step, and gives no range. By our own criterion the inhibitor stays where a lone molecule takes the layer's form within 100 s at 100 Pa, and then can't return to the gas within a second. A form that loses an H to a metal, or an acidic one to a bare metallic nitride's N or a metal's adsorbed O (whose hop to the metal is assumed), stays instead unless it's over 0.2 eV uphill in free energy, with that H adsorbed or gone as H₂ at 0.1 Pa, and always where we lack the H's energy. The layer is then taken to be complete, unless heat removes one of its molecules, or takes one over the top of a scission on a metal (other than a β hydrogen's), within a second, which may only thin it, and the precursor then has no rate. Nor has it where a form that wouldn't last crosses such a top, or loses one of two fragments other than H, sooner than it returns to the gas. Otherwise, where no form stays the surface is taken to be clean, though a few molecules may still break there, and where only another form does, whose layer wasn't calculated, the precursor has no rate. A layer is full by our own cut-off on what a further molecule gains, and a missing molecule's site is as it was before the inhibitor came. Further bonds, cross-links and reactions of a molecule's leftover ligands are left out, and only a few sorts of loss were searched. A form that has given off a by-product is assumed not to return, though on a hydroxylated oxide it might, by taking a neighbouring OH's proton.", "the_inhibitor's_fate": {"Co(0001)": {"note": "These leave out its decomposition, which has no calculated rate.", "r²SCAN+rVV10": ["stays unless it decomposes", "stays unless it decomposes", "stays unless it decomposes"], "rev-vdW-DF2": ["stays unless it decomposes", "stays unless it decomposes", "stays unless it decomposes"], "optB88-vdW": ["stays unless it decomposes", "stays unless it decomposes", "stays but may not fill its layer"]}, "SiOCH": {"r²SCAN+rVV10": ["reacts too slowly to stay", "reacts too slowly to stay", "reacts too slowly to stay"], "rev-vdW-DF2": ["reacts too slowly to stay", "reacts too slowly to stay", "reacts too slowly to stay"], "optB88-vdW": ["reacts too slowly to stay", "reacts too slowly to stay", "reacts too slowly to stay"], "HSE06-D3(BJ)": ["reacts too slowly to stay", "reacts too slowly to stay", "reacts too slowly to stay"], "ωB97M-V": ["reacts too slowly to stay", "reacts too slowly to stay", "reacts too slowly to stay"]}}, "log10_of_the_precursor's_uptake_on_Co(0001)_over_that_on_SiOCH": {"without the inhibitor": {"r²SCAN+rVV10": ["18.8 to 22.8", 18.6, 15.3], "rev-vdW-DF2": ["18.7 to 21.6"], "optB88-vdW": ["14.3 to 18.0", 14.1, 11.1]}}, "at_250_C": {"the inhibitor": "By r²SCAN+rVV10, on Co(0001) the inhibitor stays unless it decomposes, and on SiOCH it reacts too slowly to stay. On Co(0001) no rate is given for the layer's loss by heat or H₂.", "without the inhibitor": "By r²SCAN+rVV10, on Co(0001) the precursor is taken up by reacting (Ru(EtCp)₂ → Ru(EtCp)* + EtCp*), at about 10^4 s⁻¹. On Co(0001) part of that reaction's way has no calculated top, so the rate may be too high. On SiOCH the precursor is taken up by reacting (O–H* + Ru(EtCp)₂ → O–Ru(EtCp)* + EtCpH), at under 10^-10 s⁻¹. On SiOCH part of that reaction's way has no calculated top, so the rate may be too high. Its calculated uptake is at least tenfold faster on Co(0001) by all 3 methods."}}, "run_times": {"about": "Measured hours of all the calculations that this pair draws on, most of which other records share. A card is a GPU.", "programs": ["dft", "dft", "PET-MAD-S 1.6.0", "PET-OMat-S 1.0.0", "simple-dftd3 1.7"], "r²SCAN+rVV10": {"core_hours": 2673.77, "card_hours": 1.53}, "rev-vdW-DF2": {"core_hours": 166.04}, "optB88-vdW": {"core_hours": 153.4}, "HSE06-D3(BJ)": {"core_hours": 0.17, "card_hours": 0.06}, "ωB97M-V": {"core_hours": 0.42, "card_hours": 0.14}, "searches, and other runs": {"core_hours": 513.43, "card_hours": 0.18}}}